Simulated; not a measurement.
{"formula": "CeUSbN2", "space_group": "I4mm", "property": "Bader charges", "method": {"name": "r²SCAN, with Bader's analysis of the density", "program": "our DFT code", "known_error": "In our tests on over 100 crystals, our DFT code's and VASP's mean charges of an element differed by 0.01 e in the median, and by about 0.3 e at most, in perchlorates, where our DFT code's match a calculation with all the electrons."}, "notes": ["A Bader charge is not an oxidation state: in a salt it's usually smaller, and in an alloy it also counts how the atoms share the space.", "Our own script averages the atoms' charges, and gives any maximum of the density on a bond between two like atoms of a non-metal or metalloid to those atoms.", "Electrons between the atoms, as in an electride, count as an atom's unless the density has a maximum there.", "The values leave out spin–orbit coupling.", "The remaining notes are on the crystal's structure and ground state.", "r²SCAN leaves the 4f electron of trivalent Ce at the Fermi level, which can make an insulator a metal. A partly filled 4f shell has several states in r²SCAN, and a calculation can end in one that is up to 0.1 eV per atom above the lowest.", "A partly filled 5f shell has several states in r²SCAN, and a calculation can end in one that is up to 0.1 eV per atom above the lowest, with another gap and another ranking of the magnetic orders. In our tests, r²SCAN's volumes for metals with moments on uranium ran from 4% too small to 7% too large. In our tests against measurement, r²SCAN bound U₂N₃ too strongly, by 0.12 to 0.15 eV per atom, though it had UN's formation energy right.", "DFT can miss strong correlation in the 5f bands of uranium, so the real states at the Fermi level may be quite different.", "The ground state's two gaps alone don't show whether spin–orbit coupling has inverted the bands.", "r²SCAN can give a metal moments that are too large, or that the real one lacks, and can choose the wrong order."], "caution": "The crystal's structure or ground state is in some doubt; see the notes after the results.", "structure": {"cell": {"a": 3.907, "c": 12.713}, "sites": [["Ce", "2a", 0, 0, 0], ["U", "2a", 0, 0, 0.3192], ["Sb", "2a", 0, 0, 0.6597], ["N", "4b", 0, 0.5, 0.3993]], "relaxed_in": "r²SCAN", "starting_structure": "a calculated one from the Alexandria database"}, "values": {"mean_charges_e": {"Ce": 1.87, "U": 2.16, "Sb": -1.1, "N": -1.46}, "mean_basin_volumes_Å3": {"Ce": 18.4, "U": 18.6, "Sb": 35.6, "N": 12.2}}, "ground_state": {"method": "r²SCAN", "program": "our DFT code", "energy_above_hull_meV_per_atom": 0, "magnetic_order": "antiferromagnetic"}, "notes_on_the_results": {"notes": ["The remaining notes are on the crystal's structure and ground state.", "The ground state's moments on uranium are the spins alone, without the orbital moments that spin–orbit coupling brings. The real moments on uranium, and their order, may be quite different, and in many such metals they vanish.", "The ground state's bands, in r²SCAN, touch or overlap only slightly, and that functional can close a real gap."]}, "run_times": {"this_property": ["Our DFT code, r²SCAN single point with Bader charges (10 atoms, 486 k-points, spin-polarised): 29 s on 16 vCPUs (AMD EPYC)."]}}